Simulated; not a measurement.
{"formula": "Sc2Ni2Ga", "space_group": "C2/c", "property": "electric field gradients and quadrupole couplings", "method": {"name": "r²SCAN", "program": "our DFT code", "known_error": "In our tests on 74 crystals, 83 quadrupole couplings of various elements lay typically 10% from the measured ones, and within 25% four times in five, though small ones can be far off."}, "notes": ["The gradients are for atoms at rest. Vzz is the tensor's principal value of largest size. A coupling is the size of eQVzz/h, for the isotope's tabulated quadrupole moment Q (Stone, IAEA, INDC(NDS)-0833, 2021).", "The gradient at Ni is less sure than the known error says. In our repeats of gradients over 0.3 × 10²¹ V/m² that passed our other checks, our DFT code's and VASP's sizes differed by over a quarter at 17 of 48 sites of Ni and 12 of 44 of Ir, against 4% of all others."], "caution": "Some of these results are doubtful; see the notes after them.", "values": {"sites": {"Sc": {"Vzz_1e21_V_per_m2": 2.17, "asymmetry": 0.43, "isotope": "45Sc", "quadrupole_coupling_size_MHz": 11.5, "highest_NQR_line_MHz": 2.42}, "Ni": {"Vzz_1e21_V_per_m2": 4.87, "asymmetry": 0.11, "isotope": "61Ni", "quadrupole_coupling_size_MHz": 19.1, "highest_NQR_line_MHz": 9.56}, "Ga": {"Vzz_1e21_V_per_m2": -4.74, "asymmetry": 0.43, "Vzz_axis": "at 16° to its shortest bond (to Ni)", "isotope": "69Ga", "quadrupole_coupling_size_MHz": 19.6, "highest_NQR_line_MHz": 10.1}}}, "structure": {"cell": {"a": 8.857, "b": 4.998, "c": 7.369, "beta": 104.84}, "sites": [["Sc", "8f", 0.1494, 0.1569, 0.1482], ["Ni", "8f", 0.134, 0.3591, 0.5006], ["Ga", "4e", 0, 0.6658, 0.25]], "relaxed_in": "r²SCAN", "starting_structure": "a calculated one from the Alexandria database"}, "ground_state": {"method": "r²SCAN", "program": "our DFT code", "energy_above_hull_meV_per_atom": 8, "magnetic_order": "none"}, "notes_on_the_results": {"notes": ["By Löwdin's projections, Ga's p orbital along the axis of Vzz holds 1.01 electrons, and the two across it 0.99 each on average. These counts move charge from anions to cations, so they compare only between sites with like neighbours, and to about 0.03 electron. In our tests an imbalance of under 0.2 electron followed the gradient poorly.", "At Sc and Ni, a coarser mesh of k-points may change the gradient by up to a quarter, or by 0.04 × 10²¹ V/m² where it is small.", "The remaining notes are on the crystal's structure and ground state.", "The crystal lies 8 meV per atom above another structure of this formula, one built by analogy with a form of Y₂Ni₂Ga, in space group Immm."]}, "run_times": {"this_property": ["Our DFT code, r²SCAN single point with electric field gradients, 2 runs (10 atoms): 22 s (1,183 k-points) and 52 s (2,916 k-points) on 16 vCPUs (AMD EPYC).", "Our DFT code, r²SCAN single point (10 atoms, 576 k-points): 16 s on 16 vCPUs (AMD EPYC).", "Together these used 24 vCPU-minutes."]}}